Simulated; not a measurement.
{"formula": "Rb2CuBr2Cl4", "space_group": "I4/mmm", "property": "magnetic ground state among collinear orders", "method": {"name": "r²SCAN+rVV10", "program": "dft", "known_error": "On insulators without a U in our tests, it told rightly whether a magnet has a net moment or is an antiferromagnet in 124 of 135, missed measured ordered moments by 0.4 μB on average, and gave an order to 9 of 22 that really have none. Its competing phases and elements may have used any of our builds. Put on one zero, their energies agreed within 0.13 meV per atom in nine of ten, but about one magnetic run in fifty ended in another state."}, "notes": ["The moments are spins alone, and a site's is that within a sphere whose radius is about 0.4 of its atom's shortest bond.", "Without a U, the gap in r²SCAN+rVV10 of a compound with moments on an open d shell can be several times too narrow."], "caution": "Some of these results are doubtful; see the notes after them.", "structure": {"cell": {"a": 7.806, "c": 8.16}, "sites": [["Rb", "4d", 0, 0.5, 0.25], ["Cu", "2a", 0, 0, 0], ["Br", "4e", 0, 0, 0.3551], ["Cl", "8h", 0.2045, 0.2045, 0]], "relaxed_in": "r²SCAN+rVV10", "starting_structure": "a calculated one from the Alexandria database"}, "values": {"magnetic_order": "antiferromagnetic", "kind_of_order_is_decided_in_this_method": false, "net_moment_μB_per_formula_unit": 0.0, "site_moments_μB": {"Cu": [0.52, -0.52], "Cl": [0.1, -0.1]}, "list_of_orders": [{"order": "the ground state's order (spins opposed in half of the Cu–Cu pairs at 6.86 Å)", "energy_meV_per_magnetic_atom": -0.5}, {"order": "spins opposed in all of the Cu–Cu pairs at 6.86 Å", "energy_meV_per_magnetic_atom": -0.2}, {"order": "parallel spins", "energy_meV_per_magnetic_atom": 0}, {"order": "no moments", "energy_meV_per_magnetic_atom": 270}]}, "ground_state": {"method": "r²SCAN+rVV10", "program": "dft", "energy_above_hull_meV_per_atom": 56}, "notes_on_the_results": {"notes": ["By their coarse meshes of k-points, the list's energies can be several meV off.", "The lowest orders that were compared lie within 1 meV per magnetic atom of each other, so in this method the crystal would order only below about 10 K, if at all, unless other pairs of spins couple more strongly.", "The magnetic order is undecided, since the lowest states are too close to rank with confidence. One of them has a net moment of 1.0 μB per formula unit, and the values are for another. Spins are opposed in half of the Cu–Cu pairs at 6.86 Å and in all at 7.81 Å. The spins form alternating (110) layers, 5.5 Å apart. With its spins parallel, the net moment is 1.00 μB per formula unit, which counts the spin outside the spheres too.", "This is the lowest state found from four collinear starts. The list's distances and energies, per Cu, are from rougher runs with fewer k-points, on the structure relaxed from parallel spins. With the full k-points, and relaxed only where that promised a gain, this state lies 0.5 meV per Cu below parallel spins. Relaxing this order promised next to no gain, so its structure is the one to which the parallel start relaxed. In the list, the state at +270 is a metal."]}}